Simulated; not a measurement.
{"material": "amorphous Zr₉₀Ta₁₀ oxide", "nominal_atomic_percent": {"O": 67.21, "Ta": 3.28, "Zr": 29.51}, "how_its_cells_were_made": "The learned potential PET-MAD-S 1.6 cooled 6 melts of about 100 atoms (starting temperature 3600 to 4100 K) at 79 to 750 K/ps, with its pressure corrected to DFT's, to 45% of their starting temperature, and then to 300 K in a few ps. VASP, in r²SCAN+rVV10 without spin, then relaxed each glass's atoms and volume at 0 K. Springs kept the hot anions from pairing. So fast a quench leaves more disorder than a real glass has, and the composition may really crystallise or unmix.", "cell": "Number 3 of 6. One cell's values scatter about the glass's.", "atoms_in_the_cell": {"O": 68, "Ta": 4, "Zr": 29}, "structure": {"method": "A learned potential's quench, last relaxed in r²SCAN+rVV10 by our DFT code.", "cubic_cell_side_angstrom": 10.803, "positions_angstrom": {"O": [[6.39, 5.24, 2.98], [1.37, 4.41, 8.89], [10.72, 2.56, 2.46], [5.76, 6.63, 0.74], [4.15, 8.68, 2.27], [5.41, 1.31, 10.04], [3.19, 6.13, 9.09], [3.61, 4.78, 3.4], [6.71, 7.7, 2.66], [6.5, 1.74, 6.69], [10.77, 8.59, 1.61], [7.5, 5.36, 10.04], [2.38, 9.99, 9.07], [2.03, 0.46, 1.98], [3.74, 1.17, 7.5], [5.0, 9.84, 8.1], [0.92, 1.01, 4.53], [8.68, 4.3, 1.27], [6.17, 3.76, 0.45], [8.78, 6.12, 3.03], [9.27, 0.62, 3.88], [0.19, 2.76, 6.37], [8.17, 8.08, 4.78], [5.48, 0.16, 2.12], [10.32, 2.78, 10.37], [4.39, 9.52, 10.55], [1.72, 10.17, 6.43], [5.94, 2.44, 3.91], [2.88, 5.32, 6.4], [10.07, 9.68, 9.8], [0.76, 7.87, 8.48], [3.82, 2.18, 2.46], [5.29, 6.64, 4.95], [3.29, 6.31, 1.35], [0.96, 6.22, 2.67], [3.8, 4.11, 10.53], [5.33, 7.3, 8.92], [7.14, 9.71, 6.87], [1.54, 3.85, 1.15], [7.93, 9.91, 2.01], [4.22, 9.57, 5.02], [1.94, 9.41, 3.54], [8.27, 1.26, 9.5], [5.09, 4.03, 5.57], [0.0, 4.48, 4.12], [2.95, 7.13, 3.93], [0.03, 5.78, 0.15], [10.42, 0.43, 1.08], [6.8, 10.74, 4.65], [3.79, 1.17, 4.89], [8.71, 7.45, 8.84], [3.33, 7.78, 7.15], [2.88, 1.53, 10.47], [8.26, 2.71, 4.38], [7.81, 4.75, 5.97], [8.61, 3.59, 8.46], [2.33, 3.24, 5.01], [7.12, 9.41, 10.31], [5.75, 4.79, 8.07], [10.23, 5.36, 7.57], [7.85, 1.66, 1.2], [1.81, 7.72, 10.76], [8.62, 7.31, 0.8], [9.8, 10.37, 6.87], [1.06, 6.94, 5.69], [6.93, 6.9, 6.93], [10.18, 9.14, 4.07], [0.89, 1.3, 8.22]], "Ta": [[3.97, 0.37, 9.24], [6.8, 3.14, 5.57], [4.03, 3.1, 4.15], [7.48, 5.83, 1.39]], "Zr": [[5.38, 10.77, 6.26], [10.63, 3.25, 8.35], [8.08, 3.06, 10.42], [1.02, 1.89, 0.71], [10.36, 7.7, 10.37], [10.57, 4.63, 2.02], [8.64, 10.79, 0.07], [5.95, 9.15, 1.23], [1.36, 6.14, 7.6], [2.46, 8.56, 5.44], [8.64, 9.96, 5.37], [8.23, 5.6, 8.02], [3.38, 8.22, 9.28], [1.98, 7.85, 2.05], [1.93, 1.45, 6.28], [0.44, 10.09, 8.17], [7.38, 1.09, 3.06], [6.93, 8.52, 8.43], [0.27, 10.61, 2.95], [7.27, 6.36, 4.72], [4.71, 6.58, 2.84], [4.57, 2.49, 0.6], [10.31, 2.54, 4.47], [1.83, 5.4, 4.5], [5.32, 5.33, 9.93], [3.67, 10.73, 3.15], [4.72, 6.1, 6.88], [8.96, 8.17, 2.74], [2.1, 5.37, 10.72]]}}, "density": {"method": "The volume that VASP's r²SCAN+rVV10 gave after the learned potential's quench.", "known_error": "It was 4% from the measured density (root mean square) in 45 oxide glasses and dense films.", "g_per_cm3": 5.87}, "thermal_conductivity": {"method": "Calculated by the harmonic theory of Allen and Feldman, in r²SCAN+rVV10 without spin, by our plane-wave PAW DFT code. That relaxed the cell's atoms again at its volume, to 0.003 eV/Å, and found its force constants by perturbation theory, at 500 eV and Γ. They were interpolated to 4×4×4 wavevectors, with the long-ranged forces of the Born charges. A mode's diffusivity sums its couplings to the others by the heat flux, and we gave that sum's delta function a Gaussian's standard deviation of 1.1 meV, which is four spacings of the lower half of the modes. The modes have Bose–Einstein statistics, and the structure is frozen at every temperature. Anharmonicity, the long free paths of sound waves, any electrons' heat and a film's interfaces are left out.", "known_error": "It usually reads low, and it failed its check on films. For about 55 bulk oxide glasses at room temperature, it gave a median 0.8 of the measured value, and 0.65 to 1.1 for eight in ten. About a quarter of those were measured as diffusivities, which we multiplied by our own heat capacities. For 19 oxide and nitride films the median was 0.8 too, but that range was 0.5 to 1.6, and it predicted the changes between one laboratory's films no better than assuming none. In–Zn and In–Ga–Zn oxides read 0.45 to 0.75, and no oxide of Hf or Zr could be checked. Other temperatures are nearly unchecked, and the cold values can be much lower still, as Si₃N₄'s was at 100 K.", "at_300_k_w_per_m_k": 0.993, "along_x_y_and_z_at_300_k_w_per_m_k": [1.01, 0.978, 0.993], "by_temperature_w_per_m_k": {"100 K": 0.459, "150 K": 0.667, "200 K": 0.816, "250 K": 0.92, "300 K": 0.993, "400 K": 1.08, "500 K": 1.13, "600 K": 1.16}}, "dielectric_response": {"method": "Perturbation theory in r²SCAN+rVV10 by our DFT code, on a shifted 2×2×2 mesh, with the ions' part from the harmonic modes at Γ. One soft mode can dominate that part in a cell.", "known_error": "These weren't themselves checked against measurements. In 356 oxide cells both constants were a median 2% above those of a method in VASP, whose static constant erred by about 25% against measured oxides. That one was 1.6 to 1.8 times too high for five of nine films with much La or Zr, and only 0.4 to 0.6 of the four highest measured constants, those of Nb₂O₅, SrTa₂O₆, LaLuO₃ and a bismuth borate.", "electronic_dielectric_constant": 4.7, "static_dielectric_constant": 20.5, "mean_born_charges_e": {"O": -2.55, "Ta": 5.76, "Zr": 5.18}}, "notes_on_the_results": {"remarks": ["2 of the 6 melts showed Bragg peaks at first, and ended amorphous only when cooled again, faster."]}, "run_times": ["r²SCAN+rVV10 relaxation, perturbation theory with a field and Allen–Feldman sums in our DFT code (101 atoms): 623 s on 16 vCPUs (AMD EPYC)."]}